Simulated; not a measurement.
{"formula": "Am5As2O10Cl", "space_group": "C2/m", "property": "effective masses", "method": {"name": "r²SCAN without spin–orbit coupling or phonons, as the bare bands' conductivity masses, averaged over each edge's carriers at 300 K", "program": "The DFT code and BoltzTraP2 26.3.1"}, "notes": ["A carrier's mass is the harmonic mean over directions.", "The distance to the next band is the least at one k-point, among the states within 0.1 eV of the edge.", "The moments are held in their order, which a real crystal may have lost at 300 K. Another order, even of nearly the same energy, can halve or double a heavy mass.", "Values are capped at 50 mₑ. A heavier mass is only rough, and the interpolation's noise can make it far too light.", "In reality an actinide's 5f bands are much changed by spin–orbit coupling and by correlation, which are left out, so the figures for any edge that is made of them are only a rough guide.", "The remaining notes are on the crystal's structure and ground state.", "Nearly all the compounds of Am from which the hull is built are copies of like elements' compounds, so a missing competing phase is likelier than usual.", "A partly filled 5f shell has several states in r²SCAN, and a calculation can end in one that is up to 0.1 eV per atom above the lowest, with another gap and another ranking of the magnetic orders. In our tests against measurement, r²SCAN bound trivalent americium too weakly, by about 0.8 eV for each Am atom, and tetravalent by 0.4. So it can make americium divalent where it really isn't.", "The ground state's moments on americium are the spins alone, without the orbital moments that spin–orbit coupling brings. In trivalent americium, the usual kind, the orbital moment cancels the spin, so americium may really have no moment.", "r²SCAN puts the filled 5f levels of americium too high and the empty ones too low, so the real gap may be much wider than r²SCAN's, as it was by 1.5 to 2 eV in our tests of three dioxides.", "The ground state's band edges weren't searched for again with spin–orbit coupling, so its gap with that may be too wide. The ground state's two gaps alone don't show whether spin–orbit coupling has inverted the bands.", "With spin–orbit coupling a gap in r²SCAN is usually too narrow, unless the bands are inverted, so it needn't be nearer the real one than the gap without.", "r²SCAN can choose the wrong magnetic order, or give one to a crystal that really has none."], "caution": "Some of these results are doubtful; see the notes after them.", "values": {"electron_mass_mₑ": 23, "electron_masses_by_direction_mₑ": {"along b": 10, "along a": 33, "normal to the ab plane": "over 50"}, "electron_density_of_states_mass_mₑ": 12, "effective_density_of_conduction_states_at_300_K_per_cm3": 1e+21, "distance_to_the_next_conduction_band_of_its_spin_eV": 0.0, "hole_mass_mₑ": 21, "hole_masses_by_direction_mₑ": {"along b": 8.2, "at 15° from a": "over 50", "at 15° from the normal to the ab plane": "over 50"}, "hole_density_of_states_mass_mₑ": 12, "effective_density_of_valence_states_at_300_K_per_cm3": 1e+21, "distance_to_the_next_valence_band_of_its_spin_eV": 0.02}, "structure": {"cell": {"a": 12.445, "b": 5.609, "c": 9.016, "beta": 116.75}, "sites": [["Am", "2a", 0, 0, 0], ["Am", "4i", 0.2498, 0, 0.864], ["Am", "4i", 0.4985, 0, 0.2919], ["As", "4i", 0.2141, 0, 0.3909], ["O", "4i", 0.3565, 0, 0.3943], ["O", "8j", 0.1213, 0.252, 0.9165], ["O", "8j", 0.1403, 0.2362, 0.245], ["Cl", "2c", 0, 0, 0.5]], "relaxed_in": "r²SCAN", "starting_structure": "a guess, made by putting other elements into another crystal's structure, with its cell estimated from like compounds, by learned potentials and a fit to DFT's volumes"}, "ground_state": {"method": "r²SCAN", "program": "dft", "energy_above_hull_meV_per_atom": 1, "magnetic_order": "antiferromagnetic"}, "notes_on_the_results": {"notes": ["Spin–orbit coupling, which is left out, takes much of r²SCAN's gap, so the real masses may be far from these, and even several times lighter.", "Electrons: 10.1 mₑ along b, 33.1 along a and 330 normal to the ab plane, with a harmonic mean of 22.7. Their density-of-states mass, with all bands and valleys, is 11.8 mₑ. At the edge's own wavevector, the next band of its spin lies 0.07 eV higher. Among the states within 0.1 eV of the edge, that vertical distance falls to zero.", "Holes: 8.24 mₑ along b, 53 at 15° from a and 210 at 15° from the normal to the ab plane, with a harmonic mean of 20.7. Their density-of-states mass, with all bands and valleys, is 11.7 mₑ. At the edge's own wavevector, the next band of its spin lies 0.24 eV lower. Among the states within 0.1 eV of the edge, that vertical distance falls to about 0.02 eV.", "The gap of these bands, 0.21 eV, is well under HSE06's, 2.61, so their edges may be other states than the real ones, or have other shapes.", "The magnetic cell is twice as large as the crystal's primitive cell. That folds the bands, so the next band can be the same one, brought from another wavevector."], "on_the_method": {"known_error": "We have no test on magnets or on bands as narrow as its electrons' and holes', whose masses depend strongly on the functional, and whose real carriers often hop as small polarons."}}, "run_times": {"this_property": ["r²SCAN single point with band energies, 6 runs (36 atoms, 192 k-points, spin-polarised): from 5.5 min (bands at 36 k-points) to 16 min (bands at 160 k-points) on 16 vCPUs (Intel Xeon), summing to 61 min.", "BoltzTraP2, band interpolation and Boltzmann transport (36 atoms, 24 bands, 93 irreducible k-points): 7 s on 4 vCPUs (Intel Xeon).", "Together these used 16 vCPU-hours."]}}